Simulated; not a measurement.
{"formula": "Bi3Ga5O12", "space_group": "Ia-3d", "property": "point defect", "of": {"defect": "Cl on O's site"}, "method": {"name": "r²SCAN supercell at one k-point, searched from several starting structures in PBEsol, relaxed in VASP, given its energies by single points in our DFT code, corrected for its size, and set against HSE06's band edges", "program": "VASP 6.6.1 for the supercells' structures, with our DFT code for their energies, our DFT code for the band edges and the permittivity, and pydefect 0.10.1 for the correction", "known_error": "Twenty donors' levels were 0.15 eV from measured ones on average, but the seven deeper than 0.1 eV were 0.4 off and the worst 1.4; formation energies were 0.5 eV off for Schottky and Frenkel pairs, nearly all in halides, and a like calculation of neutral oxygen vacancies was 0.8 eV off. All those tests but the oxygen vacancies' had VASP's energies for the supercells, and not our DFT code's. The cells weren't relaxed again in our DFT code, which would usually change the energies only slightly."}, "notes": ["Charges from +1 to −1 were calculated, in a supercell of 80 atoms whose images lie 10.9 Å apart. There, at one mean-value k-point, away from Γ, VASP relaxed twelve defect structures with PBEsol, and then, with r²SCAN, the best at each charge that the defect held. A relaxation stops, often at its first step in the second functional, once it is predicted to gain under 4 meV more in the first or 8 meV in the second, and that gain is counted. One that runs out of steps may have up to 50 meV left. The size correction (after Kumagai and Oba) uses a static permittivity of 54.", "Only the nearest neighbours are listed, so longer bonds may be left out. In such a compound of Bi, HSE06's gap may be too wide as well as too narrow, and the levels' depths err with it. The edges' error also passes into the formation energies of charged states, and of those with a shallow or localised carrier.", "The remaining notes are on the crystal's structure and ground state.", "With spin–orbit coupling a gap in r²SCAN is usually too narrow, so it needn't be nearer the real one than the gap without."], "caution": "Some of these results are doubtful; see the notes after them.", "values": {"host_band_gap_eV": 4.41, "stable_charges": [1, -1], "transition_levels": [{"charges": "+1/-1", "above_valence_band_eV": 3.39, "below_conduction_band_eV": 1.01}], "formation_energy_with_fermi_level_at_valence_band_top_eV": {"+1": 0.59, "-1": 7.38}, "formation_energy_with_fermi_level_in_mid_gap_eV": 2.79, "growth_for_these_energies": {"favours_the_defect": "most", "chemical_potentials_from_elements_at_0_K_eV": {"Cl": -2.27, "O": -2.14}, "in_equilibrium_with": ["the phases into which the crystal would decompose, in its place", "elemental Bi", "solid Bi₂O₃ from the Materials Project", "solid Bi₂₄O₃₁Cl₁₀ from the Materials Project"]}}, "structure": {"cell": {"a": 12.534}, "sites": [["Bi", "24c", 0.125, 0, 0.25], ["Ga", "16a", 0, 0, 0], ["Ga", "24d", 0.375, 0, 0.25], ["O", "96h", 0.0311, 0.0514, 0.6478]], "relaxed_in": "r²SCAN", "starting_structure": "a calculated one from the Alexandria database"}, "ground_state": {"method": "r²SCAN", "program": "our DFT code", "energy_above_hull_meV_per_atom": 25, "magnetic_order": "none"}, "notes_on_the_results": {"notes": ["Aligned by the mean electrostatic potential, HSE06's valence-band top lies 0.55 eV below r²SCAN's, and its conduction-band bottom 0.21 eV above r²SCAN's, whose gap is 3.65 eV with the supercell's settings. These values leave out spin–orbit coupling, which narrows the ground state's gap by 0.59 eV. Unless it is said below, a deep level stays put while those edges move, so its depth changes by that edge's shift.", "The formation energies and levels are from single points in our DFT code with r²SCAN, at the same k-point, on the structures that VASP relaxed: the perfect cell's and the defect's at charges of +1, 0 and −1, and also as the trapped electron distorts it. The elements' energies are our DFT code's too, as the chemical potentials are. The structures, the spins, the orbitals that decide which states count and the relaxation that follows a capture are VASP's. So are r²SCAN's own gap and band edges above.", "The level (+1/−1) takes more than one electron at once (negative U), and there the charge 0 lies 0.11 eV higher with its electron self-trapped (and its self-interaction taken out).", "At a charge of +1, it has 2 Ga at 2.25 to 2.40 Å and 2 Bi at 2.82 to 2.85 Å, where O had 2 Ga at 1.86 to 2.00 Å and 2 Bi at 2.43 to 2.54 Å, and lies 0.3 Å off the site. At a charge of −1, it has 2 Ga at 2.44 to 2.61 Å, 2 Bi at 2.76 to 2.86 Å and 5 O at 2.87 to 2.97 Å, where O had 2 Ga at 1.86 to 2.00 Å, 2 Bi at 2.43 to 2.54 Å and 4 O at 2.87 to 3.11 Å, and lies 0.4 Å off the site, and one Ga atom has moved 1.1 Å away from the defect's site.", "These energies put the crystal 25 meV per atom above its competing phases of other formulas, which is within the functional's error, so it is taken as level with them, which narrows the chemical potentials' range or fixes them.", "The following capture's numbers are only for information, and aren't settled, since one of its two states is never stable. At a charge of 0 the defect can capture a hole from the valence-band top, which frees 3.50 eV. The atoms then move, by 3.8 amu^½ Å in mass-weighted distance, and give 1.38 eV to phonons, so the emission peaks at 2.12 eV. Of that relaxation, 0.31 eV is the correction for the cell's size, mostly for the ions' polarisation beyond it. The motion and its forces are only those within the cell. By the forces that set off that motion, the phonons' mean energy is 52 meV, and so the Huang–Rhys factor is 26. That makes the band 0.63 eV wide at half its height in the cold, and 0.72 eV at 300 K. The two states' parabolas cross 0.81 eV up, which is the classical barrier to capture without light. Any error in HSE06's gap passes into these energies. This capture is at the level (+1/0), 3.50 eV above the valence-band top and 0.91 eV below the conduction-band bottom. That isn't among the levels above, since the state at a charge of 0 misses being stable by 0.11 eV where it comes nearest. In that state the electron traps itself. 30% of its orbital is on one Ga, with 30% in all on four O nearby. The Ga's 3 bonds to O, of 1.79 to 1.84 Å, lengthen by 0.08 Å, and its bond to Cl, of 2.25 Å, lengthens by 0.20 Å. The Ga moves 0.32 Å relative to those neighbours.", "With the Fermi level at the valence-band top, the formation energy is 4.09 eV at a charge of 0. By these runs that charge is never stable.", "Cl₂ and O₂ are taken as no richer than at 1000 K and 1 bar, and all else is at 0 K. The supercell's shape and volume were held, and the strain around this Cl reaches its images, so the formation energies may be too high or too low.", "The remaining notes are on the crystal's structure and ground state.", "The ground state's band edges weren't searched for again with spin–orbit coupling, so its gap with that may be too wide.", "Without spin–orbit coupling, a wide gap in r²SCAN of an oxide of Bi is typically within about 10% of the measured edge of absorption."]}, "run_times": {"this_property": ["Our DFT code, r²SCAN single point (80 atoms, 3×3×3 k-mesh): 11 s on 16 vCPUs (AMD EPYC).", "Our DFT code, HSE06 single point with band energies (80 atoms, 2×2×2 k-mesh, bands at 2 k-points): 6.7 min on 32 vCPUs (Intel Xeon).", "Our DFT code, r²SCAN single point with band energies (80 atoms, 3×3×3 k-mesh, bands at 4 k-points): 14 s on 16 vCPUs (AMD EPYC).", "Our DFT code, r²SCAN DFPT Γ-point phonons, permittivity and Born charges with their ground state (80 atoms, 3×3×3 k-mesh, further k-points of its own for the field's response): 8.0 min on 16 vCPUs (AMD EPYC).", "pydefect, finite-size charge corrections, 17 runs: 2 to 3 s each on 4 vCPUs, summing to 40 s.", "Our DFT code, r²SCAN single point, 5 runs (80 atoms, 1 k-point): from 23 s to 2.0 min (spin-polarised) on 4 vCPUs (Intel Xeon), summing to 5.5 min.", "Our DFT code, r²SCAN single point with band energies (80 atoms, 3×3×3 k-mesh, bands at 11 k-points): 2.7 min on 4 vCPUs (Intel Xeon).", "Its runs, timed or not, include those on the perfect crystal, and any on an element, but not those behind its hull of competing phases."]}}